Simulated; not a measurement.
{"formula": "In", "space_group": "R-3m", "property": "plasma frequency and Fermi velocity", "method": {"name": "r²SCAN", "program": "The DFT code and BoltzTraP2 26.3.1", "known_error": "In our tests on 28 metals, its plasma frequencies missed the measured ones by 13% in the median and were mostly too high, most of all in the magnets Fe and FeSn, at 1.7 and 2.6 times the measured."}, "notes": ["BoltzTraP2 interpolated the bands from 846 irreducible k-points. The sums over the Fermi surface are at 300 K, without spin–orbit coupling. The plasma frequency is Drude's, unscreened. All electrons are taken to have one mean free path λ, which isn't calculated. Correlations that make electrons heavier are left out."], "values": {"plasma_frequency_eV": 9.78, "rms_fermi_velocity_1e5_m_per_s": 15.9, "resistivity_times_mean_free_path_1e-16_ohm_m2": 8.37, "lowest_plasma_frequency_eV": 9.08, "highest_plasma_frequency_eV": 10.12, "resistivity_times_mean_free_path_along_best_axis_1e-16_ohm_m2": 7.89, "resistivity_times_mean_free_path_along_worst_axis_1e-16_ohm_m2": 9.52}, "measured": ["Measured on In (I4/mmm): plasma energy 10.9 eV (unrestricted Drude plus two-Lorentz fit)."], "structure": {"cell": {"a": 3.818, "c": 6.458}, "sites": [["In", "3a", 0, 0, 0]], "relaxed_in": "r²SCAN", "starting_structure": "a calculated one from the Open Quantum Materials Database"}, "ground_state": {"method": "r²SCAN", "program": "dft", "energy_above_hull_meV_per_atom": 0, "magnetic_order": "none"}, "notes_on_the_results": {"notes": ["The plasma frequency is 10.12 eV in the ab plane and 9.08 along c, with a root mean square of 9.78. On their own k-mesh, these sums have 0.39 states per eV and atom at the Fermi level.", "The resistivity times λ is 7.89 × 10⁻¹⁶ Ω m² in the ab plane and 9.52 along c, with a harmonic mean of 8.37."]}, "run_times": {"this_property": ["r²SCAN single point with band energies, 3 runs (1 atom, 1,944 k-points): from 6 s (bands at 320 k-points) to 8 s (bands at 846 k-points) on 4 vCPUs (Intel Xeon), summing to 21 s.", "BoltzTraP2, band interpolation and Boltzmann transport, 2 runs (1 atom, 2 bands): 5 s (303 irreducible k-points) and 8 s (846 irreducible k-points) on 4 vCPUs (Intel Xeon).", "Together these used 2.3 vCPU-minutes."]}}